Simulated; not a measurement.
{"formula": "CaSc2In9", "space_group": "P4/mmm", "property": "relaxed structure and formation energy", "method": {"name": "r²SCAN", "program": "dft", "known_error": "On alloys and other crystals with few anions or none in our tests, it missed measured formation enthalpies by 0.05 eV per atom and volumes by 1.5% on average. Its competing phases and elements may have used any of our builds. Put on one zero, their energies agreed within 0.13 meV per atom in nine of ten, but about one magnetic run in fifty ended in another state."}, "notes": ["A learned potential took the relaxation's first steps, and DFT finished it. No distortion of lower symmetry was looked for, except any that an order of spins or orbitals brings, so the crystal may be unstable against one.", "The hull is built from a list of measured and predicted phases of these elements, in the same method. Most of those were relaxed by a learned potential and then loosely by DFT, which in a few left the potential's cell as it was.", "In our tests the cohesive energies of 22 transition metals missed by 0.4 eV per atom on average, and a compound carries its elements' errors in proportion.", "The states at the Fermi level are averaged over about 0.1 eV.", "A label such as In1 counts that element's sites, in the structure's order.", "The formation energy is relative to fcc Ca, hcp Sc (ferromagnetic in r²SCAN, unlike the real metal; the moments lower that metal by about 40 meV per Sc atom) and tetragonal In.", "Our list of phases has no other structure of this formula, so none was compared."], "values": {"formation_energy_eV_per_atom": -0.397, "energy_above_hull_meV_per_atom": 19, "cohesive_energy_eV_per_atom": 3.04, "band_gap_eV": 0.0, "states_at_fermi_level_per_eV_per_atom": 0.49, "unenhanced_sommerfeld_coefficient_mJ_per_K2_per_mol_of_atoms": 1.15, "density_g_per_cm3": 6.82, "volume_Å3_per_atom": 23.59, "magnetic_order": "none", "dimensions_of_bonding": 3, "is_polar": false, "nearest_neighbours_Å": {"Sc–In": 3.15, "In–In": 3.17, "Ca–In": 3.22}, "neighbours": {"Ca": "12 In (4 at 3.22 and 8 at 3.30 Å) [cuboctahedron]", "Sc": "12 In (4 at 3.15, 4 at 3.21 and 4 at 3.22 Å) [cuboctahedron]", "In1": "4 Ca at 3.22 Å and 8 In at 3.30 Å [cuboctahedron]", "In2": "4 Sc at 3.15 Å and 8 In (4 at 3.20 and 4 at 3.22 Å) [cuboctahedron]", "In3": "8 In (4 at 3.17 and 4 at 3.20 Å) and 4 Sc at 3.22 Å [cuboctahedron]", "In4": "8 In (2 at 3.17, 4 at 3.22 and 2 at 3.30 Å), 2 Sc at 3.21 Å and 2 Ca at 3.30 Å [cuboctahedron]"}, "lowest_mixture_of_other_formulas": [{"formula": "ScIn4", "space_group": "Im-3m", "share_of_atoms": 0.417, "formation_energy_eV_per_atom": -0.324, "structure_is_from": "our own calculations"}, {"formula": "ScIn3", "space_group": "Pm-3m", "share_of_atoms": 0.333, "formation_energy_eV_per_atom": -0.396, "structure_is_from": "the Materials Project"}, {"formula": "CaIn2", "space_group": "P6_3/mmc", "share_of_atoms": 0.25, "formation_energy_eV_per_atom": -0.594, "structure_is_from": "the Materials Project"}], "energy_above_that_mixture_meV_per_atom": 19}, "structure": {"cell": {"a": 4.548, "c": 13.688}, "sites": [["Ca", "1a", 0, 0, 0], ["Sc", "2g", 0, 0, 0.3406], ["In", "1c", 0.5, 0.5, 0], ["In", "2e", 0, 0.5, 0.5], ["In", "2h", 0.5, 0.5, 0.3359], ["In", "4i", 0, 0.5, 0.1747]], "relaxed_in": "r²SCAN", "before_relaxation": {"source": "a calculated one from the Alexandria database", "space_group": "P4/mmm", "cell": {"a": 4.589, "c": 13.777}, "sites": [["Ca", "1a", 0, 0, 0], ["Sc", "2g", 0, 0, 0.3403], ["In", "1c", 0.5, 0.5, 0], ["In", "2e", 0, 0.5, 0.5], ["In", "2h", 0.5, 0.5, 0.3357], ["In", "4i", 0, 0.5, 0.1744]]}}, "notes_on_the_results": {"notes": ["The relaxed crystal is itself among the listed phases, one from Alexandria.", "No lower state came from starting with parallel or opposed spins."]}, "run_times": {"relaxation_and_ground_state": ["The learned potential PET-MAD, first guess at the structure, which DFT may not use (12 atoms): 14 s on 4 vCPUs (AMD EPYC).", "r²SCAN single point, 6 runs (12 atoms): from 11 s (128 k-points, light settings) to 25 s (128 k-points, spin-polarised, light settings) on 4 vCPUs (AMD EPYC), summing to 1.8 min.", "r²SCAN single point, 4 runs (24 atoms, 64 k-points, spin-polarised, light settings): 9 to 15 s each on 16 vCPUs (AMD EPYC), summing to 48 s.", "r²SCAN relaxation, 2 runs (12 atoms, 4 steps): 9 s (128 k-points) and 14 s (324 k-points) on 16 vCPUs (AMD EPYC).", "r²SCAN single point with band energies (12 atoms, 144 k-points, bands at 102 k-points): 11 s on 16 vCPUs (AMD EPYC).", "Together these used 30 vCPU-minutes."]}}